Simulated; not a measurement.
{"formula": "Bi3(TeO6)(BO3)", "space_group": "P6_3", "property": "point defect", "of": {"defect": "Te vacancy"}, "method": {"name": "DD-RSH-CAM supercell at one k-point, with the atoms held where r²SCAN left them after a search in PBEsol, and corrected for its size", "program": "VASP 6.6.1, with our DFT code for the band gap and the permittivities, and pydefect 0.10.1 for the correction", "known_error": "This sort of defect wasn't checked systematically, but donors' levels deeper than 0.1 eV were 0.4 eV from measured ones on average, and anion vacancies' 0.2 eV."}, "notes": ["Charges from +4 to −6 were calculated, in a supercell of 84 atoms whose images lie 10.6 Å apart. There, at one mean-value k-point, away from Γ, VASP relaxed 90 defect structures with PBEsol, and then, with r²SCAN, the best at each charge that the defect held. A relaxation stops, often at its first step in the second functional, once it is predicted to gain under 4 meV more in the first or 8 meV in the second, and that gain is counted. One that runs out of steps may have up to 50 meV left. The size correction (after Kumagai and Oba) uses a static permittivity of 18 to 44 by axis.", "Only the nearest neighbours are listed, so longer bonds may be left out.", "The remaining notes are on the crystal's structure and ground state.", "With spin–orbit coupling a gap in r²SCAN is usually too narrow, so it needn't be nearer the real one than the gap without."], "caution": "Some of these results are doubtful; see the notes after them.", "structure": {"cell": {"a": 8.798, "c": 5.87}, "sites": [["Bi", "6c", 0.0491, 0.3466, 0], ["B", "2a", 0, 0, 0.1851], ["Te", "2b", "1/3", "2/3", 0.5275], ["O", "6c", 0.079, 0.1799, 0.6798], ["O", "6c", 0.1249, 0.5842, 0.7161], ["O", "6c", 0.2141, 0.7538, 0.3395]], "relaxed_in": "r²SCAN", "starting_structure": "a measured one from the Crystallography Open Database"}, "values": {"host_band_gap_eV": 4.84, "stable_charges": null, "transition_levels": [{"charges": "+3/-1", "above_valence_band_eV": null, "below_conduction_band_eV": null}, {"charges": "-1/-2", "above_valence_band_eV": 2.27, "below_conduction_band_eV": 2.57}, {"charges": "-2/-3", "above_valence_band_eV": 2.4, "below_conduction_band_eV": 2.44}, {"charges": "-3/-6", "above_valence_band_eV": 2.65, "below_conduction_band_eV": 2.2}]}, "ground_state": {"method": "r²SCAN", "program": "our DFT code", "energy_above_hull_meV_per_atom": 0, "magnetic_order": "none"}, "notes_on_the_results": {"notes": ["VASP then ran DD-RSH-CAM on eleven of the defect's structures and on the perfect cell, with the atoms held. Those are the states that were stable in r²SCAN or might become so, and the hybrid hasn't tested any other charge. The valence-band top is the perfect cell's highest level, moved by r²SCAN's step from its k-point to the true top, and the gap of 4.8 eV is DD-RSH-CAM's by our DFT code. These values leave out spin–orbit coupling, which narrows the ground state's gap by 0.45 eV. DD-RSH-CAM's share of exact exchange falls from 100% at short range to 21% at long range, which is the inverse of the crystal's electronic permittivity, and is half way between at 0.4 Å.", "The study in r²SCAN has these doubts. The closed shell at a charge of 0 came out unstable beside a stable open one, from whose structure it wasn't started. So a lower form or spin of it may have been missed, and its energy and levels aren't settled. There is only a bound on the energy at a charge of +2, so the levels on either side aren't settled. The hybrid ran only on its structures, so a level beside a charge of 0 isn't settled here either.", "As the Fermi level rises through the gap, the defect's charge seems to go from +3 to −1, then −2, then −3, then −6. (+3/−1) isn't settled: at a charge of +2, a further electron may well be held like the one before it, but this method can't show by how much. Whatever that state's energy, the charges +3 and +1 cross 2.10 eV above the valence-band top and 2.74 eV below the conduction-band bottom. The charge of −1 may not be stable at all, since the state at a charge of +2 may lie lower. (−1/−2) lies 2.27 eV above the valence-band top and 2.57 eV below the conduction-band bottom. (−2/−3) lies 2.40 eV above the valence-band top and 2.44 eV below the conduction-band bottom. (−3/−6) lies 2.65 eV above the valence-band top and 2.20 eV below the conduction-band bottom. It takes more than one electron at once (negative U), and there the charge −4 lies 0.00 eV higher and −5 lies 0.29 eV higher.", "Counting from the valence-band top, the study from r²SCAN's energies, in HSE06's gap of 4.0 eV, has (+4/+3) at 0.85 eV; (+3/−1) unsettled at 0.89 eV; (−1/−2) at 1.56 eV; (−2/−4) at 1.80 eV; (−4/−6) at 1.93 eV. That puts (+4/+3) 3.17 eV, (−1/−2) 2.47 eV, (−2/−4) 2.23 eV and (−4/−6) 2.10 eV below HSE06's conduction-band bottom. Not all of that study's levels are settled.", "At a charge of −6, one Bi atom nearby moves 1.0 Å towards the site, and then has 5 O at 2.15 to 2.60 Å, while 2 other Bi atoms move 1.0 Å towards the site. At a charge of −3, with one unpaired electron and 95% of the atoms' spin on two O, one O atom nearby moves 1.0 Å, and then has 3 Bi at 2.17 to 2.35 Å and 1 O at 2.60 Å, while 5 other O atoms move 0.8 to 0.9 Å, and two O have formed a bond of 1.34 Å. At a charge of −2, one O atom nearby moves 1.4 Å towards the site, and then has 2 O at 1.44 Å, while 4 other O atoms move 0.7 to 1.0 Å. At a charge of −1, with one unpaired electron and 95% of the atoms' spin on three O, one O atom nearby moves 1.5 Å towards the site, and then has 2 O at 1.36 Å, while 3 other O atoms move 0.8 Å away from the site. At a charge of +3, with one unpaired electron and 97% of the atoms' spin on four O, one O atom nearby moves 3.2 Å, into the empty site, and then has 1 O at 1.46 Å, while 2 other O atoms move 2.1 to 2.4 Å, and 6 atoms have between them formed 3 O–O bonds of 1.24 to 1.46 Å.", "At a charge of +3, DD-RSH-CAM leaves a force of 3.3 eV/Å, net of any in the perfect cell, on an atom, so that state might gain up to some tenths of an eV by relaxing.", "At a charge of −4 or above, the vacancy's holes can bond the anions around it in many ways. So further starting structures brought those anions together, or moved one towards the empty site. The most promising new structures, if any, were also relaxed in r²SCAN, and count where it finds them clearly lower. A still lower one isn't ruled out. At a charge of −6 the correction for the cell's size is 4.0 eV. It takes the charge as a point, and hasn't been tested here at so high a charge, so what rests on that state is less sure than usual.", "These further numbers aren't settled. By DD-RSH-CAM's own states, at +4, +3, +1, 0, −1, −2, −3, −4, −5 and −6, (+3/−1) lies 1.72 eV above the valence-band top.", "The charge −2 is stable by only 0.06 eV, which is within this method's error, so it may not be stable at all. In our tests on nine oxides of Zn, Cd or main-group metals, DD-RSH-CAM's gap was always wider than the measured one, by 0.7 eV on average. So this gap may be too wide, and levels may lie nearer one edge or both than is given.", "The remaining notes are on the crystal's structure and ground state.", "Without spin–orbit coupling, a wide gap in r²SCAN of an oxide of Bi is typically within about 10% of the measured edge of absorption."]}, "run_times": {"this_property": ["Our DFT code, r²SCAN DFPT permittivity and Born charges with their ground state (28 atoms, 36 k-points, further k-points of its own for the field's response): 35 s on 16 vCPUs (AMD EPYC).", "Our DFT code, RPA@r²SCAN dielectric matrix at one q-point with its ground state (28 atoms, 2 k-points, 1,642 empty bands, 150 eV screening cutoff): 49 s on 16 vCPUs (AMD EPYC).", "Our DFT code, DD-RSH-CAM single point (28 atoms, 36 k-points): 94 s on 16 vCPUs (AMD EPYC).", "Our DFT code, DD-RSH-CAM's screened stand-in single point with band energies (28 atoms, 36 k-points, bands at 4 k-points): 5.0 min on 16 vCPUs (AMD EPYC).", "Our DFT code, HSE06 single point with band energies (28 atoms, 36 k-points, bands at 4 k-points): 3.6 min on 16 vCPUs (AMD EPYC).", "Our DFT code, r²SCAN single point with band energies (28 atoms, 80 k-points, bands at 4 k-points): 34 s on 4 vCPUs (AMD EPYC).", "Our DFT code, r²SCAN DFPT Γ-point phonons, permittivity and Born charges with their ground state (28 atoms, 36 k-points, further k-points of its own for the field's response): 1.8 min on 16 vCPUs (AMD EPYC).", "pydefect, finite-size charge corrections, 124 runs: 2 to 10 s each on 4 vCPUs, summing to 5.4 min.", "Its runs, timed or not, include those on the perfect crystal, and the semilocal search for the defect's structures."]}}